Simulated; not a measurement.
{"formula": "CdIn2S4", "space_group": "Fd-3m", "property": "relaxed structure and ground state", "method": {"name": "RPBE", "program": "dft", "in_general": "The crystal is relaxed with density functional theory in a plane-wave PAW code, using RPBE, a GGA functional, with spin. DFT starts from a learned potential's guess (PET-MAD or PET-OMat) where that lies near the starting structure, and from the starting structure too where the guess goes far. A few collinear magnetic orders are tried wherever a moment survives, and the relaxation keeps the starting symmetry unless such an order lowers it. All this is at 0 K, for perfectly ordered crystals, without zero-point energy, spin–orbit coupling, a Hubbard U or long-range dispersion forces.", "caveats": ["It is calculated as a normal spinel, with all the Cd on the tetrahedral sites. Real samples can be partly inverted."]}, "values": {"volume_Å3_per_atom": 24.68, "density_g_per_cm3": 4.52, "formation_energy_eV_per_atom": -0.56, "band_gap_eV": 1.01, "least_direct_gap_eV": 1.1, "magnetic_order": "none"}, "structure": {"origin_choice": 2, "cell": {"a": 11.139}, "sites": [["Cd", "8a", 0.125, 0.125, 0.125], ["In", "16d", 0.5, 0.5, 0.5], ["S", "32e", 0.26, 0.26, 0.26]], "relaxed_in": "RPBE", "starting_structure": "a measured one from the Crystallography Open Database", "before_relaxation": {"space_group": "Fd-3m", "origin_choice": 2, "cell": {"a": 10.797}, "sites": [["Cd", "8a", 0.125, 0.125, 0.125], ["In", "16d", 0.5, 0.5, 0.5], ["S", "32e", 0.261, 0.261, 0.261]]}}, "measured": ["Measured at an unlisted temperature: a = 10.797 Å (Hahn and Klingler, Zeitschrift für anorganische und allgemeine Chemie, 1950; COD 9012323). The relaxed volume is 9.8% larger. In the measured cell, the relaxed fractional coordinates put every atom within 0.02 Å of its measured place."], "notes_on_the_results": {"notes": ["Relaxed CdIn₂S₄: space group Fd-3m, 14 atoms in the primitive cell, 24.68 Å³ per atom, 4.52 g/cm³", "Neighbours: Cd has 4 S at 2.60 Å [CdS₄ tetrahedron]. In has 6 S at 2.68 Å [InS₆ octahedron, angles 85 to 95°]. S has 1 Cd at 2.60 Å and 3 In at 2.68 Å. The shortest In–In distance is 3.94 Å.", "Formation energy: −0.560 eV per atom, from hcp Cd (space group P6_3/mmc), tetragonal In (space group I4/mmm) and orthorhombic S₈ (space group Fddd).", "Magnetism: no moments survive from a start with parallel spins.", "Band gap (RPBE): 1.01 eV, indirect, from a point near k = (0.61, 0.61, 0) to Γ. The least direct gap is 1.10 eV, at Γ. Here k is in the reciprocal axes of the conventional cell."]}, "run_times": {"this_calculation": ["RPBE single point, 2 runs (14 atoms): 5 s (5×5×5 k-mesh) and 6 s (3×3×3 k-mesh, spin-polarised) on 4 vCPUs (Intel Xeon).", "RPBE relaxation (14 atoms, 3×3×3 k-mesh, 5 steps): 7 s on 4 vCPUs (AMD EPYC).", "RPBE single point with band energies, 2 runs (14 atoms, 3×3×3 k-mesh): 7 s (bands at 21 k-points) and 10 s (bands at 9 k-points) on 4 vCPUs (Intel Xeon).", "Together these used 2.3 vCPU-minutes."]}}